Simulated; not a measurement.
{"formula": "InMoO4", "space_group": "P2_1/c", "property": "orbital make-up of the electronic states", "method": {"name": "r²SCAN+U (U = 2.7 eV on Mo), with Löwdin's projections of the states", "program": "our DFT code", "known_error": "In our tests on eleven compounds of Cr to Ni, VASP's U, which acts on other orbitals than our DFT code's, gave the d states 1 to 9 points more of the valence edge, in one made the lowest empty state another band's, and moved the d states' centre up by up to 0.4 eV and the anion's p down by up to 0.6 in the five where those were compared, while another choice of orbitals often changes a share by 10 to 60% of itself."}, "notes": ["Our DFT code projects the states on free atoms' orbitals, made orthogonal by Löwdin's method, and our own script averages over energy, so counts and shares are approximate.", "A shell's centre is the mean energy of the middle 80% of its filled states, over all its element's atoms, and its marks are the means around their 10% and 90% points. Its count includes its share of the bonds, so a formally empty shell has one too.", "What a shell has below the lowest energy that is counted, as in the 2s bands of N, O and F, is left out, so its count can be short.", "Energies are from the valence-band top, and states are counted down to −12 eV, or −17 for In 5s. A shell may have gaps between its marks, so its centre is a mean and needn't be a level. Weight in a distant band can pull a mark far out, and the centre too.", "The U lowers the filled states of the shell that it acts on and raises the empty ones, so these figures depend on its size.", "The shares of the highest filled and the lowest empty state are means over any states that are degenerate with them. Those within 0.3 eV can differ, since a flatter band nearby can outweigh that state.", "The rest of the states lies in shells that aren't named, such as most elements' outer s, or in no orbital, as between the atoms. Most metals' empty p shells aren't projected on, so their neighbours' counts and shares take in part of that weight.", "These states are calculated without spin–orbit coupling, which would split In 5p.", "The remaining notes are on the crystal's structure and ground state.", "The gap in r²SCAN+U may be too narrow, but a U on Mo or W can also open a gap in a crystal that is really a metal.", "r²SCAN+U can choose the wrong magnetic order, or give one to a crystal that really has none.", "A U can give moments to a compound with one d electron that really has none, as it does the metal SrVO₃, and VO₂, whose ions really pair."], "caution": "The crystal's structure or ground state is in some doubt; see the notes after the results.", "structure": {"cell": {"a": 7.453, "b": 5.256, "c": 7.497, "beta": 101.06}, "sites": [["In", "4e", 0.1613, 0.2385, 0.3469], ["Mo", "4e", 0.3291, 0.748, 0.6679], ["O", "4e", 0.1026, 0.5738, 0.1884], ["O", "4e", 0.1954, 0.0547, 0.091], ["O", "4e", 0.3103, 0.6071, 0.9275], ["O", "4e", 0.4429, 0.1006, 0.7916]], "relaxed_in": "r²SCAN+U (U = 2.7 eV on Mo)", "starting_structure": "a calculated one from the Alexandria database"}, "values": {"filled_shells": {"In 5s": {"electrons_per_atom": 0.5, "centre_eV": -6.04, "lower_mark_eV": -7.3, "upper_mark_eV": -2.7}, "In 5p": {"electrons_per_atom": 0.7, "centre_eV": -4.61, "lower_mark_eV": -6.4, "upper_mark_eV": -2.5}, "Mo 4d": {"electrons_per_atom": 3.4, "centre_eV": -4.56, "lower_mark_eV": -6.8, "upper_mark_eV": -0.7}, "O 2p": {"electrons_per_atom": 4.9, "centre_eV": -3.62, "lower_mark_eV": -6.2, "upper_mark_eV": -1.8}}, "shares_within_0.3_eV_of_the_valence_band_top_percent": {"Mo 4d": 48, "O 2p": 46, "In 5p": 2, "In 5s": 2, "the rest": 3}, "shares_within_0.3_eV_of_the_conduction_band_bottom_percent": {"Mo 4d": 63, "O 2p": 25, "In 5s": 6, "In 5p": 2, "the rest": 4}, "shares_of_the_highest_filled_state_percent": {"Mo 4d": 48, "O 2p": 46, "In 5p": 2, "In 5s": 1, "the rest": 2}, "shares_of_the_lowest_empty_state_percent": {"Mo 4d": 63, "O 2p": 22, "In 5s": 9, "In 5p": 1, "the rest": 6}, "other_spins_edge_below_the_valence_band_top_eV": 1.49, "other_spins_edge_above_the_conduction_band_bottom_eV": 0.51, "top_and_bottom_have_opposite_spins": false}, "ground_state": {"method": "r²SCAN+U", "program": "our DFT code", "energy_above_hull_meV_per_atom": 26, "magnetic_order": "ferromagnetic"}, "notes_on_the_results": {"notes": ["The remaining notes are on the crystal's structure and ground state.", "Another structure of this formula, one from Alexandria in space group Cmmm, lies 18 meV per atom below the crystal.", "The electrons with a U may settle in several states, and this is the lowest that a search found in this cell."]}, "run_times": {"this_property": ["Our DFT code, r²SCAN+U single point with density of states (24 atoms, 80 k-points, 704-point k-mesh for the density of states, spin-polarised): 90 s on 16 vCPUs (AMD EPYC)."]}}